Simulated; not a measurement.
{"formula": "K4Au6S5", "space_group": "P-62c", "property": "infrared spectrum", "method": {"name": "r²SCAN+rVV10, from the harmonic vibrations at Γ and the Born charges, with the response to a field in r²SCAN", "program": "dft", "known_error": "In our tests of r²SCAN on 200 measured infrared and Raman lines of 41 crystals, half of the frequencies were within 1.6% and nine in ten within 7%, soft ones worst, but no intensity was compared with a measurement."}, "notes": ["By symmetry, the optical modes are 8A1′ + 13E″, seen in Raman spectra alone; 6A2″, seen in infrared spectra alone; 16E′, seen in both Raman and infrared spectra; and 6A1″ + 9A2′, seen in neither.", "Only a few kinds of bond are examined in naming a mode's motion, so it may also stretch others.", "The lines are at their harmonic, transverse frequencies. Stability away from Γ wasn't calculated. Intensities are areas, averaged over directions and for a mole of the formula as it's written. A relative one has the largest as 100, and is null where symmetry forbids the line. Brackets give the direction of the field that is absorbed. Only the main shares of the kinetic energy are given.", "The values leave out spin–orbit coupling.", "The remaining notes are on the crystal's structure and ground state.", "The gap in r²SCAN+rVV10 is typically 20 to 30% too narrow, by our tests.", "With spin–orbit coupling a gap in r²SCAN+rVV10 is usually too narrow, so it needn't be nearer the real one than the gap without."], "caution": "Some of these results are doubtful; see the notes after them.", "structure": {"cell": {"a": 9.542, "c": 9.824}, "sites": [["K", "2a", 0, 0, 0], ["K", "6h", 0.0653, 0.4188, 0.25], ["Au", "12i", 0.1636, 0.717, 0.584], ["S", "4f", "1/3", "2/3", 0.0526], ["S", "6h", 0.2538, 0.2261, 0.25]], "relaxed_in": "r²SCAN+rVV10", "starting_structure": "a measured one from the Crystallography Open Database"}, "values": {"infrared_active_lines": 22, "strongest_line_cm-1": 150, "its_intensity_km_per_mol": 187, "total_intensity_km_per_mol": 1242, "highest_polar_longitudinal_frequency_cm-1": 350, "lines": [{"frequency_cm-1": 20, "symmetry": "E″", "relative_intensity": null, "raman_active": true, "kinetic_energy": "Au 75%, S 16%", "motion": "turns Au₆S₅ groups"}, {"frequency_cm-1": 32, "symmetry": "E″", "relative_intensity": null, "raman_active": true, "kinetic_energy": "Au 79%, S 19%", "motion": "turns Au₆S₅ groups"}, {"frequency_cm-1": 33, "symmetry": "E′ (⊥ c)", "relative_intensity": 0, "raman_active": true, "kinetic_energy": "Au 84%", "motion": "shifts Au₆S₅ groups"}, {"frequency_cm-1": 43, "symmetry": "A1″", "relative_intensity": null, "raman_active": false, "kinetic_energy": "Au 92%", "motion": "shifts Au₆S₅ groups"}, {"frequency_cm-1": 45, "symmetry": "E′ (⊥ c)", "relative_intensity": 0, "raman_active": true, "kinetic_energy": "Au 74%", "motion": "bends Au₆S₅ groups"}, {"frequency_cm-1": 47, "symmetry": "A2′", "relative_intensity": null, "raman_active": false, "kinetic_energy": "Au 93%", "motion": "turns Au₆S₅ groups"}, {"frequency_cm-1": 47, "symmetry": "E″", "relative_intensity": null, "raman_active": true, "kinetic_energy": "Au 99%", "motion": "bends Au₆S₅ groups"}, {"frequency_cm-1": 48, "symmetry": "A1′", "relative_intensity": null, "raman_active": true, "kinetic_energy": "Au 91%", "motion": "turns Au₆S₅ groups"}, {"frequency_cm-1": 49, "symmetry": "E″", "relative_intensity": null, "raman_active": true, "kinetic_energy": "Au 97%", "motion": "bends Au₆S₅ groups"}, {"frequency_cm-1": 55, "symmetry": "A1″", "relative_intensity": null, "raman_active": false, "kinetic_energy": "Au 100%", "motion": "bends Au₆S₅ groups"}, {"frequency_cm-1": 56, "symmetry": "E′ (⊥ c)", "relative_intensity": 0, "raman_active": true, "kinetic_energy": "Au 85%", "motion": "bends Au₆S₅ groups"}, {"frequency_cm-1": 56, "symmetry": "A2′", "relative_intensity": null, "raman_active": false, "kinetic_energy": "Au 72%, S 20%", "motion": "bends Au₆S₅ groups"}, {"frequency_cm-1": 57, "symmetry": "A2″ (∥ c)", "relative_intensity": 0, "raman_active": false, "kinetic_energy": "Au 100%", "motion": "bends Au₆S₅ groups"}, {"frequency_cm-1": 58, "symmetry": "A1′", "relative_intensity": null, "raman_active": true, "kinetic_energy": "Au 80%, S 17%", "motion": "bends Au₆S₅ groups"}, {"frequency_cm-1": 61, "symmetry": "E″", "relative_intensity": null, "raman_active": true, "kinetic_energy": "Au 83%, K 15%", "motion": "bends Au₆S₅ groups"}, {"frequency_cm-1": 67, "symmetry": "E″", "relative_intensity": null, "raman_active": true, "kinetic_energy": "Au 94%", "motion": "bends Au₆S₅ groups"}, {"frequency_cm-1": 71, "symmetry": "A2′", "relative_intensity": null, "raman_active": false, "kinetic_energy": "Au 87%", "motion": "bends Au₆S₅ groups"}, {"frequency_cm-1": 73, "symmetry": "E′ (⊥ c)", "relative_intensity": 1, "raman_active": true, "kinetic_energy": "Au 84%", "motion": "bends Au₆S₅ groups"}, {"frequency_cm-1": 73, "symmetry": "A1′", "relative_intensity": null, "raman_active": true, "kinetic_energy": "Au 92%", "motion": "bends Au₆S₅ groups"}, {"frequency_cm-1": 75, "symmetry": "E′ (⊥ c)", "relative_intensity": 0, "raman_active": true, "kinetic_energy": "Au 81%", "motion": "bends Au₆S₅ groups"}, {"frequency_cm-1": 77, "symmetry": "A2″ (∥ c)", "relative_intensity": 14, "raman_active": false, "kinetic_energy": "Au 66%, K 29%", "motion": "bends Au₆S₅ groups"}, {"frequency_cm-1": 78, "symmetry": "A1″", "relative_intensity": null, "raman_active": false, "kinetic_energy": "Au 81%", "motion": "bends Au₆S₅ groups"}, {"frequency_cm-1": 82, "symmetry": "E′ (⊥ c)", "relative_intensity": 58, "raman_active": true, "kinetic_energy": "K 82%, Au 15%"}, {"frequency_cm-1": 83, "symmetry": "E″", "relative_intensity": null, "raman_active": true, "kinetic_energy": "K 96%"}, {"frequency_cm-1": 84, "symmetry": "A2″ (∥ c)", "relative_intensity": 14, "raman_active": false, "kinetic_energy": "K 80%, Au 18%"}, {"frequency_cm-1": 88, "symmetry": "A2′", "relative_intensity": null, "raman_active": false, "kinetic_energy": "K 76%"}, {"frequency_cm-1": 98, "symmetry": "A1′", "relative_intensity": null, "raman_active": true, "kinetic_energy": "K 64%, S 27%"}, {"frequency_cm-1": 100, "symmetry": "E″", "relative_intensity": null, "raman_active": true, "kinetic_energy": "K 82%, Au 17%"}, {"frequency_cm-1": 103, "symmetry": "E′ (⊥ c)", "relative_intensity": 16, "raman_active": true, "kinetic_energy": "K 53%, Au 26%, S 21%"}, {"frequency_cm-1": 104, "symmetry": "A2″ (∥ c)", "relative_intensity": 66, "raman_active": false, "kinetic_energy": "K 79%, Au 17%"}, {"frequency_cm-1": 106, "symmetry": "E″", "relative_intensity": null, "raman_active": true, "kinetic_energy": "K 91%"}, {"frequency_cm-1": 108, "symmetry": "A2′", "relative_intensity": null, "raman_active": false, "kinetic_energy": "K 87%"}, {"frequency_cm-1": 109, "symmetry": "E′ (⊥ c)", "relative_intensity": 0, "raman_active": true, "kinetic_energy": "K 64%, S 20%, Au 16%"}, {"frequency_cm-1": 113, "symmetry": "A1″", "relative_intensity": null, "raman_active": false, "kinetic_energy": "K 91%"}, {"frequency_cm-1": 135, "symmetry": "E′ (⊥ c)", "relative_intensity": 19, "raman_active": true, "kinetic_energy": "K 85%"}, {"frequency_cm-1": 137, "symmetry": "A1′", "relative_intensity": null, "raman_active": true, "kinetic_energy": "K 64%, S 29%"}, {"frequency_cm-1": 140, "symmetry": "E′ (⊥ c)", "relative_intensity": 28, "raman_active": true, "kinetic_energy": "K 87%"}, {"frequency_cm-1": 141, "symmetry": "A2′", "relative_intensity": null, "raman_active": false, "kinetic_energy": "K 49%, S 44%"}, {"frequency_cm-1": 150, "symmetry": "E′ (⊥ c)", "relative_intensity": 100, "raman_active": true, "kinetic_energy": "S 58%, K 37%", "motion": "bends Au₆S₅ groups"}, {"frequency_cm-1": 152, "symmetry": "E′ (⊥ c)", "relative_intensity": 5, "raman_active": true, "kinetic_energy": "S 55%, K 41%", "motion": "bends Au₆S₅ groups"}, {"frequency_cm-1": 153, "symmetry": "A1′", "relative_intensity": null, "raman_active": true, "kinetic_energy": "K 58%, S 41%"}, {"frequency_cm-1": 157, "symmetry": "A2′", "relative_intensity": null, "raman_active": false, "kinetic_energy": "K 67%, S 29%"}, {"frequency_cm-1": 312, "symmetry": "E″", "relative_intensity": null, "raman_active": true, "kinetic_energy": "S 88%", "motion": "stretches Au–S"}, {"frequency_cm-1": 315, "symmetry": "E″", "relative_intensity": null, "raman_active": true, "kinetic_energy": "S 91%", "motion": "stretches Au–S"}, {"frequency_cm-1": 317, "symmetry": "E′ (⊥ c)", "relative_intensity": 3, "raman_active": true, "kinetic_energy": "S 90%", "motion": "stretches Au–S"}, {"frequency_cm-1": 317, "symmetry": "E′ (⊥ c)", "relative_intensity": 51, "raman_active": true, "kinetic_energy": "S 91%", "motion": "stretches Au–S"}, {"frequency_cm-1": 320, "symmetry": "E″", "relative_intensity": null, "raman_active": true, "kinetic_energy": "S 82%, Au 18%", "motion": "stretches Au–S antisymmetrically"}, {"frequency_cm-1": 320, "symmetry": "A2″ (∥ c)", "relative_intensity": 80, "raman_active": false, "kinetic_energy": "S 94%", "motion": "stretches Au–S"}, {"frequency_cm-1": 323, "symmetry": "E″", "relative_intensity": null, "raman_active": true, "kinetic_energy": "S 94%", "motion": "stretches Au–S"}, {"frequency_cm-1": 325, "symmetry": "A1″", "relative_intensity": null, "raman_active": false, "kinetic_energy": "S 100%", "motion": "stretches Au–S"}, {"frequency_cm-1": 329, "symmetry": "A1′", "relative_intensity": null, "raman_active": true, "kinetic_energy": "S 80%, Au 20%", "motion": "stretches Au–S"}, {"frequency_cm-1": 330, "symmetry": "A2″ (∥ c)", "relative_intensity": 93, "raman_active": false, "kinetic_energy": "S 85%", "motion": "stretches Au–S"}, {"frequency_cm-1": 330, "symmetry": "A2′", "relative_intensity": null, "raman_active": false, "kinetic_energy": "S 80%, Au 19%", "motion": "stretches Au–S"}, {"frequency_cm-1": 333, "symmetry": "A1″", "relative_intensity": null, "raman_active": false, "kinetic_energy": "S 81%, Au 19%", "motion": "stretches Au–S"}, {"frequency_cm-1": 344, "symmetry": "E′ (⊥ c)", "relative_intensity": 47, "raman_active": true, "kinetic_energy": "S 90%", "motion": "stretches Au–S"}, {"frequency_cm-1": 345, "symmetry": "E′ (⊥ c)", "relative_intensity": 67, "raman_active": true, "kinetic_energy": "S 89%", "motion": "stretches Au–S"}, {"frequency_cm-1": 360, "symmetry": "A2′", "relative_intensity": null, "raman_active": false, "kinetic_energy": "S 98%", "motion": "stretches Au–S symmetrically"}, {"frequency_cm-1": 360, "symmetry": "A1′", "relative_intensity": null, "raman_active": true, "kinetic_energy": "S 98%", "motion": "stretches Au–S symmetrically"}]}, "ground_state": {"method": "r²SCAN+rVV10", "program": "dft", "energy_above_hull_meV_per_atom": 0, "magnetic_order": "none"}, "notes_on_the_results": {"notes": ["The second strongest line, at 330 cm⁻¹, is 93% as strong as the strongest, so a small error could make them change places.", "The Born charges, as means over directions and each element's atoms, are 1.30 for K, 0.11 for Au and −1.17 for S. A line's dipole needn't follow from the mean Born charges, since their principal values run from 0.95 to 1.55 for K, from −0.61 to 0.99 for Au and from −1.67 to −0.88 for S.", "The remaining notes are on the crystal's structure and ground state.", "Learned potentials relaxed some other structures of this formula and put them higher, and DFT didn't calculate them, so one may still be lower.", "The ground state's band edges weren't searched for again with spin–orbit coupling, so its gap with that may be too wide."]}, "run_times": {"this_property": ["r²SCAN+rVV10 finite-difference Γ-point phonons with their ground state (30 atoms, 3×3×3 k-mesh): 13 s on one H100 GPU.", "r²SCAN DFPT permittivity and Born charges with their ground state (30 atoms, 3×3×3 k-mesh, further k-points of its own for the field's response): 7 s on one H100 GPU.", "Together these used 20 s of an H100."]}}